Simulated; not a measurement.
{"formula": "Pb2SBr2", "space_group": "Cmcm", "property": "relaxed structure and formation energy", "method": {"name": "r²SCAN+rVV10", "program": "dft"}, "notes": ["A learned potential took the relaxation's first steps, and DFT finished it. No distortion of lower symmetry was looked for, except any that an order of spins or orbitals brings, so the crystal may be unstable against one.", "The values with spin–orbit coupling rest on a further run, with no atom moved. All the others leave it out. In our tests on four compounds of Pb, formation energies lay 0.12 eV per atom below measured enthalpies on average without the coupling, and 0.03 below with it.", "The hull is built from a list of measured and predicted phases of these elements, in the same method. Most of those were relaxed by a learned potential and then loosely by DFT, which in a few left the potential's cell as it was.", "Without spin–orbit coupling, which lowers free atoms of Tl, Pb, Bi and Po, the cohesive energy is too high.", "A label such as Pb1 counts that element's sites, in the structure's order.", "The formation energy is relative to fcc Pb, orthorhombic S₈ and solid Br₂.", "Without spin–orbit coupling, the gap in r²SCAN+rVV10 of a compound of Pb, Bi or Po can be far wider than the real one, as it is in PbTe and Bi₂Te₃.", "With spin–orbit coupling a gap in r²SCAN+rVV10 is usually too narrow, so it needn't be nearer the real one than the gap without."], "values": {"formation_energy_eV_per_atom": -0.875, "energy_above_hull_meV_per_atom": 29, "cohesive_energy_eV_per_atom": 3.32, "band_gap_eV": 2.0, "gap_is_direct": false, "least_direct_gap_eV": 2.2, "density_g_per_cm3": 6.51, "volume_Å3_per_atom": 30.91, "magnetic_order": "none", "formation_energy_with_spin_orbit_eV_per_atom": -0.773, "band_gap_with_spin_orbit_eV": 1.39, "least_direct_gap_with_spin_orbit_eV": 1.49, "dimensions_of_bonding": 3, "is_polar": false, "nearest_neighbours_Å": {"Pb–S": 2.73, "Pb–Br": 3.05}, "neighbours": {"Pb1": "2 S at 2.87 Å and 4 Br at 3.05 Å [PbS₂Br₄ octahedron, angles 83 to 97°]", "Pb2": "2 S at 2.73 Å (101° apart) and 6 Br (2 at 3.33 and 4 at 3.50 Å)", "S": "4 Pb (2 at 2.73 and 2 at 2.87 Å)", "Br": "5 Pb (2 at 3.05, 1 at 3.33 and 2 at 3.50 Å)"}, "lowest_mixture_of_other_formulas": [{"formula": "Pb3SBr4", "space_group": "P2_1/m", "share_of_atoms": 0.8, "formation_energy_eV_per_atom": -0.962, "structure_is_by_analogy": true}, {"formula": "PbS", "space_group": "Fm-3m", "share_of_atoms": 0.2, "formation_energy_eV_per_atom": -0.671, "structure_is_from": "the Materials Project"}], "energy_above_that_mixture_meV_per_atom": 29}, "structure": {"cell": {"a": 4.23, "b": 14.122, "c": 10.349}, "sites": [["Pb", "4a", 0, 0, 0], ["Pb", "4c", 0, 0.2895, 0.25], ["S", "4c", 0, 0.9122, 0.25], ["Br", "8f", 0, 0.3508, 0.5603]], "relaxed_in": "r²SCAN+rVV10", "before_relaxation": {"source": "a calculated one, made by putting other elements into a structure from the Materials Project or the Crystallography Open Database and relaxing it with the learned potential PET-OMat", "space_group": "Cmcm", "cell": {"a": 4.331, "b": 14.514, "c": 10.518}, "sites": [["Pb", "4a", 0, 0, 0], ["Pb", "4c", 0, 0.2977, 0.25], ["S", "4c", 0, 0.9146, 0.25], ["Br", "8f", 0, 0.3535, 0.5549]]}}, "notes_on_the_results": {"notes": ["Through its 2 S and 4 Br, Pb1 shares edges with 8 Pb, and corners with 6 Pb (Pb–S/Br–Pb 129 to 158°). Through its 2 S and 6 Br, Pb2 shares faces with 2 Pb, edges with 10 Pb, and corners with 4 Pb.", "Another structure of this formula, one from Alexandria in space group Pbcn, lies 17 meV per atom above the crystal.", "No moments survive from a start with parallel spins.", "The band gap is indirect, from a point near k = (0.2, 0, 0) to a point near k = (0, 1, 0.26). The least direct gap lies at a point near k = (0, 1, 0.12). Here k is in the reciprocal axes of the conventional cell."], "on_the_method": {"known_error": "On compounds with a large volume per atom in our tests, it missed measured formation enthalpies by 0.06 eV per atom and volumes by 1.7% on average. Its competing phases and elements may have used any of our builds. Put on one zero, their energies agreed within 0.13 meV per atom in nine of ten, but about one magnetic run in fifty ended in another state."}}, "run_times": {"relaxation_and_ground_state": ["The learned potential PET-MAD, first guess at the structure, which DFT may not use (10 atoms): 10 s on 4 vCPUs (Intel Xeon).", "r²SCAN+rVV10 single point, 2 runs (10 atoms): 6 s (24 k-points) and 19 s (48 k-points, spin-polarised) on 4 vCPUs (Intel Xeon).", "r²SCAN+rVV10 relaxation, 2 runs (10 atoms): 5 s (144 k-points, 2 steps) and 7 s (48 k-points, 8 steps) on 16 vCPUs (AMD EPYC).", "r²SCAN+rVV10 single point with band energies (10 atoms, 48 k-points, bands at 54 k-points): 4 s on 16 vCPUs (AMD EPYC).", "r²SCAN+rVV10 single point with band energies, 3 runs (10 atoms, 48 k-points): from 6 s (bands at 7 k-points) to 12 s (bands at 18 k-points) on 4 vCPUs, summing to 25 s.", "r²SCAN+rVV10+SOC single point with band energies, 2 runs (10 atoms, 24 k-points): 6 s (bands at 13 k-points) and 10 s (with a search for the band edges over many further k-points) on 16 vCPUs.", "Together these used 13 vCPU-minutes."]}}